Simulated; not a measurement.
{"formula": "Dy2Ni2Sn", "space_group": "P4/mbm", "property": "Bader charges", "method": {"name": "r²SCAN, with Bader's analysis of the density", "program": "our DFT code", "known_error": "In our tests on ten compounds of lanthanides with 4f in the core, our DFT code's charge on the lanthanide was 0.03 to 0.08 e higher than VASP's, and no other element's differed by more."}, "notes": ["A Bader charge is not an oxidation state: in a salt it's usually smaller, and in an alloy it also counts how the atoms share the space.", "Our own script averages the atoms' charges, and gives any maximum of the density on a bond between two like atoms of a non-metal or metalloid to those atoms.", "Electrons between the atoms, as in an electride, count as an atom's unless the density has a maximum there.", "The values leave out spin–orbit coupling.", "The remaining notes are on the crystal's structure and ground state.", "A real form can lie above another if it is made at high pressure or temperature. DFT can also misrank two forms, as r²SCAN puts rutile above anatase, and hcp Co above bcc.", "Dy is calculated as trivalent, with its 4f electrons held in the core, so their moment and levels are left out. Its PAW file is pslibrary's, regenerated with an added f projector that was set by agreement with VASP.", "The ground state's values with spin–orbit coupling are our DFT code's without it, plus the changes that VASP finds in r²SCAN, since our DFT code can't add it with our PAW files that hold 4f electrons in the core."], "structure": {"cell": {"a": 7.302, "c": 3.65}, "sites": [["Dy", "4g", 0.1749, 0.6749, 0], ["Ni", "4h", 0.3804, 0.8804, 0.5], ["Sn", "2b", 0, 0, 0.5]], "relaxed_in": "r²SCAN", "starting_structure": "a calculated one from the Materials Project"}, "values": {"mean_charges_e": {"Dy": 1.44, "Ni": -1.02, "Sn": -0.83}, "mean_basin_volumes_Å3": {"Dy": 16.5, "Ni": 18.3, "Sn": 27.6}}, "ground_state": {"method": "r²SCAN", "program": "our DFT code", "energy_above_hull_meV_per_atom": 20, "magnetic_order_without_4f_moments": "none"}, "notes_on_the_results": {"notes": ["The remaining notes are on the crystal's structure and ground state.", "The crystal lies 20 meV per atom above another structure of this formula, one built by analogy with a form of Dy₂Ni₂In, in space group Cmmm."]}, "run_times": {"this_property": ["Our DFT code, r²SCAN single point with Bader charges (10 atoms, 448 k-points): 30 s on 4 vCPUs (AMD EPYC)."]}}